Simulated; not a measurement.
{"formula": "Cu2CoF6", "space_group": "P-1", "property": "electric field gradients and quadrupole couplings", "method": {"name": "r²SCAN+U (U = 3 eV on Cu and 2.3 eV on Co)", "program": "dft", "known_error": "In our tests on 74 crystals, none a known magnet or with a U, 83 quadrupole couplings lay typically 10% from the measured ones, but small ones can be far off, and in four salts with nearly degenerate d orbitals Fe's Mössbauer splittings were mostly 1.6 to 3 times too large."}, "notes": ["The gradients are for atoms at rest. Vzz is the tensor's principal value of largest size. A coupling is the size of eQVzz/h, for the isotope's tabulated quadrupole moment Q (Stone, IAEA, INDC(NDS)-0833, 2021). A site's number counts its element's sites in the structure's order.", "The gradients are those of the magnetic state, whose order, uneven filling of the orbitals or slight distortion can give a site a gradient or an asymmetry that the structure's symmetry forbids. Where it makes a site's atoms differ, the largest is given. An NQR line leaves out the hyperfine field of that order, which would split it.", "The remaining notes are on the crystal's structure and ground state.", "In our tests on five chlorides and bromides, the gap in r²SCAN with a U was up to 1.5 eV too narrow. We have tested no fluoride, whose gap may be several eV too narrow.", "r²SCAN+U can choose the wrong magnetic order, or give one to a crystal that really has none.", "Where Cu is beyond divalent, the gap and the moments can be false: r²SCAN with a U gave both to LaCuO₃, whose films are paramagnetic metals (Wang et al., arXiv:2504.07369, 2025).", "With a U, an order of the d orbitals can distort a crystal far more than it really does."], "caution": "Some of these results are doubtful; see the notes after them.", "structure": {"cell": {"a": 4.955, "b": 6.749, "c": 6.757, "alpha": 98.56, "beta": 102.58, "gamma": 103.27}, "sites": [["Cu", "2i", 0.1051, 0.0406, 0.2366], ["Cu", "2i", 0.3896, 0.7636, 0.9577], ["Co", "2i", 0.2541, 0.5975, 0.4043], ["F", "2i", 0.0709, 0.1859, 0.0105], ["F", "2i", 0.1398, 0.8609, 0.4148], ["F", "2i", 0.1653, 0.5813, 0.6971], ["F", "2i", 0.3347, 0.3022, 0.4174], ["F", "2i", 0.3563, 0.5848, 0.1372], ["F", "2i", 0.4268, 0.9913, 0.8136]], "relaxed_in": "r²SCAN+U (U = 3 eV on Cu and 2.3 eV on Co)", "starting_structure": "a calculated one from the Alexandria database"}, "values": {"sites": {"Cu1": {"Vzz_1e21_V_per_m2": -18.6, "asymmetry": 0.28, "Vzz_axis": "at 89° to its shortest bond (to F)", "isotope": "63Cu", "quadrupole_coupling_size_MHz": 98.8, "highest_NQR_line_MHz": 50.1}, "Cu2": {"Vzz_1e21_V_per_m2": -18.6, "asymmetry": 0.28, "Vzz_axis": "at 89° to its shortest bond (to F)", "isotope": "63Cu", "quadrupole_coupling_size_MHz": 99.0, "highest_NQR_line_MHz": 50.1}, "Co": {"Vzz_1e21_V_per_m2": 8.47, "asymmetry": 0.41, "isotope": "59Co", "quadrupole_coupling_size_MHz": 86.0, "highest_NQR_line_MHz": 18.1}, "F1": {"Vzz_1e21_V_per_m2": 6.98, "asymmetry": 0.06}, "F2": {"Vzz_1e21_V_per_m2": 12.9, "asymmetry": 0.35}, "F3": {"Vzz_1e21_V_per_m2": -9.11, "asymmetry": 0.99}, "F4": {"Vzz_1e21_V_per_m2": 9.41, "asymmetry": 0.97}, "F5": {"Vzz_1e21_V_per_m2": 12.9, "asymmetry": 0.33}, "F6": {"Vzz_1e21_V_per_m2": 5.99, "asymmetry": 0.25}}}, "ground_state": {"method": "r²SCAN+U", "program": "dft", "energy_above_hull_meV_per_atom": 87, "magnetic_order": "antiferromagnetic", "kind_of_order_is_decided_in_this_method": false}, "notes_on_the_results": {"notes": ["By Löwdin's projections, Cu1's d orbitals hold 9.17 electrons, and dxy + dx²−y² − (dxz + dyz)/2 − dz² is −0.74, with z along the axis of Vzz; Cu2's d orbitals hold 9.17 electrons, and dxy + dx²−y² − (dxz + dyz)/2 − dz² is −0.75, with z along the axis of Vzz. These counts move charge from anions to cations, so they compare only between sites with like neighbours, and to about 0.03 electron. A positive imbalance makes Vzz more positive, but uneven p orbitals, which aren't counted, often outweigh it.", "Where the asymmetry is near 1, Vzz's sign and axis say little.", "The remaining notes are on the crystal's structure and ground state.", "The crystal's structure is within 0.1 Å of space group C2/c.", "The crystal's relaxation began in space group C2/c with 18 atoms in the primitive cell, and didn't keep that symmetry.", "The magnetic order is undecided, since the lowest states are too close to rank with confidence.", "The electrons with a U may settle in several states, and this is the lowest that a search found in this cell."]}, "run_times": {"this_property": ["r²SCAN+U single point with electric field gradients (36 atoms, 112 k-points, spin-polarised): 2.7 min on 16 vCPUs (AMD EPYC).", "r²SCAN+U single point (36 atoms, 112 k-points, spin-polarised): 3.3 min on 16 vCPUs (AMD EPYC).", "Together these used 96 vCPU-minutes."]}}